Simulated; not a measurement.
{"formula": "MgSnTeO6", "space_group": "P-31c", "property": "refractive index and optical absorption", "method": {"name": "r²SCAN by independent particles, moved to HSE06's gap, without excitons, local fields, phonons or spin–orbit coupling", "program": "dft", "known_error": "In our tests on 54 crystals with direct gaps over 1.2 eV, it missed the refractive index measured below the gap by 3% on average, while Abbe numbers were about a quarter too high, and absorption near the edge was often only half the measured."}, "notes": ["If p, d or f levels of Te form a band edge, spin–orbit coupling mixes them, which can brighten a weak or forbidden transition, though not one that parity forbids, and can shrink the spread between polarisations.", "The remaining notes are on the crystal's structure and ground state.", "The gap in r²SCAN is typically 20 to 30% too narrow, by our tests."], "structure": {"cell": {"a": 5.198, "c": 9.012}, "sites": [["Mg", "2b", 0, 0, 0], ["Sn", "2c", "1/3", "2/3", 0.25], ["Te", "2d", "2/3", "1/3", 0.25], ["O", "12i", -0.0195, 0.3405, 0.1319]], "relaxed_in": "r²SCAN", "starting_structure": "a guess, made by putting other elements into a known structure and scaling its cell"}, "values": {"refractive_index_at_long_wavelengths": 1.85, "electronic_permittivity": 3.43, "refractive_index_at_589_nm": 1.88, "refractive_index_at_589_nm_by_polarisation": {"across c": 1.91, "along c": 1.83}, "birefringence_at_long_wavelengths": 0.075, "birefringence_at_589_nm": 0.075, "abbe_number": 43, "onset_of_direct_absorption_at_1_per_μm_eV": 4.33, "onset_above_band_gap_eV": 0.22, "onset_of_direct_absorption_at_10_per_μm_eV": 5.62, "direct_absorption_at_589_nm_per_μm": 0, "efficiency_of_an_ideal_solar_cell_0.5_μm_thick_by_direct_absorption_percent": 0.0}, "ground_state": {"method": "r²SCAN", "program": "dft", "energy_above_hull_meV_per_atom": 67, "magnetic_order": "none"}, "notes_on_the_results": {"notes": ["Every transition is moved up by 1.16 eV, which makes the least direct gap 4.20 eV, as in HSE06. The band gap in HSE06 is 4.11 eV, and without phonons nothing is absorbed between the two.", "The transition across r²SCAN's least direct gap, at Γ, is weak: its Kane energy 2|p|²/m is 0.05 eV, as a mean over polarisations (0.08 across c and 0.00 along c). That is summed over the 2 transitions within about 0.03 eV of the lowest. The first transition at that point whose mean Kane energy is 1 eV or more lies 0.08 eV higher.", "Some polarisation reaches 1 per μm at 4.28 eV, and at 4.76 eV all of them do, a spread of 0.47 eV. By axis, it is first reached at 4.76 eV across c and 4.28 eV along c.", "Up to 11 eV, the mean ε₂, smoothed by 0.1 eV, has a peak of 1.7 at 7.0 eV.", "The onsets share the error of HSE06's gap. In our tests on crystals other than halides to which it gave 4 to 6 eV, HSE06 missed 14 measured band gaps by 0.4 eV on average, nearly always too narrow, and 28 edges of absorption by as much, either way.", "The remaining notes are on the crystal's structure and ground state.", "The crystal lies 67 meV per atom above another structure of this formula, one built by analogy with a form of MnSnTeO₆, in space group P321."]}, "run_times": {"this_property": ["HSE06 single point with band energies (18 atoms, 48 k-points, bands at 3 k-points): 23 s on 16 vCPUs (AMD EPYC).", "r²SCAN single point with independent-particle optics (18 atoms, 75 k-points, 125 bands, k·p interpolation between the k-points): 24 s on 4 vCPUs (AMD EPYC).", "r²SCAN single point with independent-particle optics (18 atoms, 75 k-points, 1 k-point for the optics, 28 empty bands): 9 s on 4 vCPUs (AMD EPYC).", "Together these used 8.3 vCPU-minutes."]}}